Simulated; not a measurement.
{"formula": "LaCo3Si2", "space_group": "P6/mmm", "property": "orbital make-up of the electronic states", "method": {"name": "r²SCAN, with Löwdin's projections of the states", "program": "our DFT code", "known_error": "In our tests on 61 crystals, our DFT code and VASP agreed within 0.05 eV on a centre and 1 point on a share nine times in ten, but another choice of orbitals often changes a share by 10 to 60% of itself, and typically moves a centre by 0.1 eV, or by 0.3 for an early metal's d and 0.7 for a metal's p."}, "notes": ["Our DFT code projects the states on free atoms' orbitals, made orthogonal by Löwdin's method, and our own script averages over energy, so counts and shares are approximate.", "A shell's centre is the mean energy of the middle 80% of its filled states, over all its element's atoms, and its marks are the means around their 10% and 90% points. Its count includes its share of the bonds, so a formally empty shell has one too.", "Energies are from the Fermi level, and states are counted down to −12 eV, or −17 for La 5d and Si 3p. A shell may have gaps between its marks, so its centre is a mean and needn't be a level. Weight in a distant band can pull a mark far out, and the centre too.", "Densities of states are of both spins, and are converged to about 5%, except beside narrow peaks and in dips. Those at the Fermi level are averaged over about 0.1 eV, so beside a steep edge they take in its tail.", "The rest of the states lies in shells that aren't named, such as most elements' outer s, or in no orbital, as between the atoms. Most metals' empty p shells aren't projected on, so their neighbours' counts and shares take in part of that weight.", "The d shell of La is wide enough to take in part of the neighbours' states, so its weight in the filled states and at the Fermi level can be too high.", "The f shell of La is empty in the free atom, so its count is mixed in from other states, and its weight in the filled states and at the Fermi level depends much on the projection.", "The remaining notes are on the crystal's structure and ground state.", "r²SCAN puts the magnetic metals Cr, Fe and Co too low in energy beside many of their compounds, so one that has been made can seem unstable, most of all where that element is among its competing phases."], "caution": "The crystal's structure or ground state is in some doubt; see the notes after the results.", "values": {"filled_shells": {"La 5d": {"electrons_per_atom": 2.4, "centre_eV": -2.91, "lower_mark_eV": -8.1, "upper_mark_eV": -0.8}, "La 4f": {"electrons_per_atom": 0.2, "centre_eV": -1.86, "lower_mark_eV": -4.9, "upper_mark_eV": -0.5}, "Co 3d": {"electrons_per_atom": 8.0, "centre_eV": -1.79, "lower_mark_eV": -3.7, "upper_mark_eV": -0.7}, "Si 3p": {"electrons_per_atom": 2.9, "centre_eV": -3.96, "lower_mark_eV": -7.4, "upper_mark_eV": -1.4}}, "states_at_the_fermi_level_per_eV_per_atom": 0.34, "mean_states_per_eV_per_atom_in_ranges_from_the_fermi_level": {"−1.5 to 0 eV": 1.44, "−0.3 to 0 eV": 0.45, "0 to 0.3 eV": 0.31, "0 to 1.5 eV": 0.66}, "shares_at_the_fermi_level_percent": {"Co 3d": 58, "Si 3p": 18, "La 5d": 9, "La 4f": 2, "the rest": 13}, "states_at_the_fermi_level_per_eV_per_atom_of_its_element": {"La 5d": 0.19, "La 4f": 0.035, "Co 3d": 0.39, "Si 3p": 0.18}}, "structure": {"cell": {"a": 5.36, "c": 3.436}, "sites": [["La", "1a", 0, 0, 0], ["Co", "3g", 0.5, 0, 0.5], ["Si", "2c", "1/3", "2/3", 0]], "relaxed_in": "r²SCAN", "starting_structure": "a calculated one from the Alexandria database"}, "ground_state": {"method": "r²SCAN", "program": "our DFT code", "energy_above_hull_meV_per_atom": 73, "magnetic_order": "none"}, "notes_on_the_results": {"notes": ["Within 1.5 eV of the Fermi level the density of states, per eV and atom and averaged over about 0.1 eV, is highest (2.42) at −1.05 eV. It stays above half of that from −1.78 to −0.68 eV, which reaches beyond those 1.5 eV. Within 1.5 eV of the Fermi level it is lowest (0.30) at +0.10 eV.", "The remaining notes are on the crystal's structure and ground state.", "Another structure of this formula, one built by analogy with a form of ErCo₃Si₂, in space group Imma, lies 36 meV per atom below the crystal."]}, "run_times": {"this_property": ["Our DFT code, r²SCAN single point with density of states (6 atoms, 640 k-points, 3,724-point k-mesh for the density of states): 22 s on 4 vCPUs (AMD EPYC)."]}}